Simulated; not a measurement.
{"formula": "KRu4O8", "space_group": "I4/m", "property": "electric field gradients and quadrupole couplings", "method": {"name": "r²SCAN", "program": "dft", "known_error": "In our tests on 74 crystals, none a known magnet or with a U, 83 quadrupole couplings lay typically 10% from the measured ones, but small ones can be far off, and in four salts with nearly degenerate d orbitals Fe's Mössbauer splittings were mostly 1.6 to 3 times too large."}, "notes": ["The gradients are for atoms at rest. Vzz is the tensor's principal value of largest size. A coupling is the size of eQVzz/h, for the isotope's tabulated quadrupole moment Q (Stone, IAEA, INDC(NDS)-0833, 2021). A site's number counts its element's sites in the structure's order.", "The gradients are those of the magnetic state, whose order, uneven filling of the orbitals or slight distortion can give a site a gradient or an asymmetry that the structure's symmetry forbids. Where it makes a site's atoms differ, the largest is given. An NQR line leaves out the hyperfine field of that order, which would split it.", "The remaining notes are on the crystal's structure and ground state.", "Without a U, r²SCAN can turn an insulating oxide or halide with moments into a metal.", "r²SCAN can give a metal moments that are too large, or that the real one lacks, and can choose the wrong order."], "caution": "Some of these results are doubtful; see the notes after them.", "values": {"sites": {"K": {"Vzz_1e21_V_per_m2": 1.98, "asymmetry": 0.0, "Vzz_axis": "along c (towards a neighbouring K)", "isotope": "39K", "quadrupole_coupling_size_MHz": 2.89, "highest_NQR_line_MHz": 1.44}, "Ru": {"Vzz_1e21_V_per_m2": 9.41, "asymmetry": 0.64, "isotope": "101Ru", "quadrupole_coupling_size_MHz": 105, "highest_NQR_line_MHz": 29.4}, "O1": {"Vzz_1e21_V_per_m2": -3.58, "asymmetry": 0.39, "isotope": "17O", "quadrupole_coupling_size_MHz": 2.22, "highest_NQR_line_MHz": 0.647}, "O2": {"Vzz_1e21_V_per_m2": -2.59, "asymmetry": 0.42, "isotope": "17O", "quadrupole_coupling_size_MHz": 1.6, "highest_NQR_line_MHz": 0.466}}}, "structure": {"cell": {"a": 9.868, "c": 3.157}, "sites": [["K", "2a", 0, 0, 0], ["Ru", "8h", 0.1479, 0.331, 0], ["O", "8h", 0.0457, 0.6593, 0], ["O", "8h", 0.3017, 0.6497, 0]], "relaxed_in": "r²SCAN", "starting_structure": "a measured one from the Crystallography Open Database"}, "ground_state": {"method": "r²SCAN", "program": "dft", "energy_above_hull_meV_per_atom": 0, "magnetic_order": "antiferromagnetic"}, "notes_on_the_results": {"notes": ["At Ru, O1 and O2, a coarser mesh of k-points may change the gradient by up to a quarter, or by 0.04 × 10²¹ V/m² where it is small.", "The remaining notes are on the crystal's structure and ground state.", "A non-collinear magnetic order, of which none was calculated, is likely to be lower.", "The ground state leaves out spin–orbit coupling, which is strong on Ru, and can change or remove the moments, and with them the order and any gap."]}, "run_times": {"this_property": ["r²SCAN single point with electric field gradients, 2 runs (13 atoms, spin-polarised): 59 s (625 k-points) and 84 s (1,280 k-points) on 16 vCPUs (AMD EPYC)."]}}